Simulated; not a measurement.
{"formula": "Ag14Sn2Te9", "space_group": "P-1", "property": "relaxed structure and formation energy", "method": {"name": "r²SCAN+rVV10", "program": "dft"}, "notes": ["DFT took every step of the relaxation. No distortion of lower symmetry was looked for, except any that an order of spins or orbitals brings, so the crystal may be unstable against one.", "The values with spin–orbit coupling rest on a further run, with no atom moved. All the others leave it out.", "The hull is built from a list of measured and predicted phases of these elements, in the same method. Most of those were relaxed by a learned potential and then loosely by DFT, which in a few left the potential's cell as it was.", "In our tests the cohesive energies of 22 transition metals missed by 0.4 eV per atom on average, and a compound carries its elements' errors in proportion.", "A label such as Ag1 counts that element's sites, in the structure's order.", "The formation energy is relative to fcc Ag, grey Sn and trigonal Te.", "Our list of phases has no other structure of this formula, so none was compared.", "r²SCAN+rVV10 puts Cu's and Ag's filled d levels too high, so such a compound's gap is typically 0.6 to 1.1 eV too narrow, and can close."], "caution": "Some of these results are doubtful; see the notes after them.", "values": {"formation_energy_eV_per_atom": -0.037, "energy_above_hull_meV_per_atom": 79, "cohesive_energy_eV_per_atom": 2.99, "band_gap_eV": 0.51, "gap_is_direct": false, "least_direct_gap_eV": 0.61, "density_g_per_cm3": 7.46, "volume_Å3_per_atom": 25.77, "magnetic_order": "none", "formation_energy_with_spin_orbit_eV_per_atom": -0.029, "band_gap_with_spin_orbit_eV": 0.46, "least_direct_gap_with_spin_orbit_eV": 0.46, "dimensions_of_bonding": 3, "is_polar": false, "nearest_neighbours_Å": {"Ag–Te": 2.78, "Ag–Ag": 2.8, "Sn–Te": 2.97}, "neighbours": {"Ag1": "3 Ag (1 at 2.86, 1 at 2.92 and 1 at 3.08 Å) and 4 Te at 2.87 to 3.01 Å [AgTe₄, with angles of 91 to 126°]", "Ag2": "6 Ag at 2.80 to 3.53 Å and 4 Te (1 at 2.85, 2 at 2.86 and 1 at 3.27 Å)", "Ag3": "4 Te at 2.85 to 3.00 Å, 3 Ag (1 at 2.91, 1 at 2.92 and 1 at 3.53 Å) and 1 Sn at 3.09 Å", "Ag4": "5 Ag at 2.80 to 3.30 Å, 3 Te (1 at 2.86, 1 at 2.89 and 1 at 2.92 Å) and 1 Sn at 3.06 Å", "Ag5": "4 Te (2 at 2.83, 1 at 2.84 and 1 at 3.27 Å) and 3 Ag (1 at 2.87, 1 at 3.08 and 1 at 3.17 Å) [AgTe₄ tetrahedron, uneven bonds, angles 94 to 124°]", "Ag6": "4 Te at 2.78 to 3.17 Å and 2 Ag at 2.86 Å [AgTe₄, with angles of 92 to 122°]", "Ag7": "3 Ag (1 at 2.84, 1 at 2.96 and 1 at 3.06 Å), 4 Te at 2.86 to 2.98 Å and 1 Sn at 3.07 Å", "Sn": "4 Te at 2.97 to 3.36 Å and 3 Ag (1 at 3.06, 1 at 3.07 and 1 at 3.09 Å) [SnTe₄, with angles of 90 to 143°; 1 more Te at 3.75 Å]", "Te1": "8 Ag at 2.84 to 3.01 Å", "Te2 and Te4": "6 Ag at 2.79 to 3.27 Å and 1 Sn at 2.97 to 3.08 Å", "Te3": "6 Ag at 2.83 to 2.97 Å and 1 Sn at 3.36 Å", "Te5": "5 Ag at 2.78 to 2.98 Å and 1 Sn at 3.07 Å"}, "lowest_mixture_of_other_formulas": [{"formula": "Ag2Te", "space_group": "P2_1/c", "share_of_atoms": 0.6, "formation_energy_eV_per_atom": -0.081, "structure_is_from": "the Materials Project"}, {"formula": "AgSnTe2", "space_group": "R-3m", "share_of_atoms": 0.32, "formation_energy_eV_per_atom": -0.208, "structure_is_by_analogy": true}, {"formula": "Ag", "share_of_atoms": 0.08}], "energy_above_that_mixture_meV_per_atom": 79, "lower_form_from_a_second_start": {"space_group": "P-1", "cell": {"a": 7.62, "b": 8.756, "c": 10.539, "alpha": 87.15, "beta": 84.86, "gamma": 65.49}, "sites": [["Ag", "2i", 0.0243, 0.6559, 0.0177], ["Ag", "2i", 0.0217, 0.8669, 0.7556], ["Ag", "2i", 0.0413, 0.6072, 0.5808], ["Ag", "2i", 0.1662, 0.8564, 0.4312], ["Ag", "2i", 0.3243, 0.0662, 0.0775], ["Ag", "2i", 0.3735, 0.8234, 0.8678], ["Ag", "2i", 0.2531, 0.0273, 0.6316], ["Sn", "2i", 0.3843, 0.3055, 0.6807], ["Te", "1a", 0, 0, 0], ["Te", "2i", -0.0389, 0.3446, 0.702], ["Te", "2i", 0.3164, 0.0964, 0.3495], ["Te", "2i", 0.3563, 0.3523, 0.9577], ["Te", "2i", 0.3817, 0.6563, 0.6417]]}}, "structure": {"cell": {"a": 7.571, "b": 8.73, "c": 10.866, "alpha": 86.82, "beta": 83.51, "gamma": 64.55}, "sites": [["Ag", "2i", 0.0248, 0.6474, 0.0365], ["Ag", "2i", 0.0455, 0.9359, 0.7417], ["Ag", "2i", 0.0738, 0.5914, 0.5729], ["Ag", "2i", 0.1682, 0.8521, 0.4435], ["Ag", "2i", 0.3158, 0.0551, 0.0752], ["Ag", "2i", 0.3328, 0.7047, 0.8932], ["Ag", "2i", 0.3293, 0.0211, 0.5981], ["Sn", "2i", 0.4182, 0.3038, 0.6918], ["Te", "1a", 0, 0, 0], ["Te", "2i", 0.0018, 0.3225, 0.6927], ["Te", "2i", 0.2781, 0.1112, 0.3327], ["Te", "2i", 0.363, 0.3387, 0.9657], ["Te", "2i", 0.3949, 0.661, 0.638]], "relaxed_in": "r²SCAN+rVV10", "before_relaxation": {"source": "a calculated one from the Alexandria database", "space_group": "P-1", "cell": {"a": 7.805, "b": 8.793, "c": 10.999, "alpha": 88.15, "beta": 85.06, "gamma": 64.31}, "sites": [["Ag", "2i", 0.0211, 0.649, 0.0439], ["Ag", "2i", 0.0563, 0.9387, 0.7403], ["Ag", "2i", 0.0769, 0.5925, 0.5747], ["Ag", "2i", 0.1702, 0.8468, 0.4419], ["Ag", "2i", 0.3168, 0.0516, 0.0747], ["Ag", "2i", 0.3285, 0.6928, 0.8959], ["Ag", "2i", 0.3424, 0.0157, 0.5976], ["Sn", "2i", 0.4242, 0.3014, 0.6991], ["Te", "1a", 0, 0, 0], ["Te", "2i", 0.0195, 0.3175, 0.6882], ["Te", "2i", 0.2717, 0.1033, 0.333], ["Te", "2i", 0.3591, 0.3388, 0.9736], ["Te", "2i", 0.3934, 0.6639, 0.6381]]}}, "notes_on_the_results": {"notes": ["With a gap as narrow as this crystal's, r²SCAN+rVV10 can put the wrong valley lowest, as it does in Ge.", "Through its 3 to 4 Te, each Ag shares edges with 3 to 6 Ag and 0 to 1 Sn, and corners with 8 to 14 Ag (Ag–Te–Ag 70 to 180°) and 1 to 3 Sn. Through its 4 Te, Sn shares edges with 5 Ag, and corners with 13 Ag.", "Started from a learned potential's guess instead, DFT relaxes the crystal into another form, with space group P-1 and 25.48 Å³ per atom, which is 7 meV per atom lower, and which the energy above the hull doesn't count.", "Neighbours in that form: Ag1 has 4 Te at 2.86 to 2.97 Å and 3 Ag (1 at 2.95, 1 at 2.98 and 1 at 3.24 Å) [AgTe₄, with angles of 90 to 127°]. Ag2 has 3 Te (1 at 2.78, 1 at 2.79 and 1 at 2.84 Å) and 6 Ag at 2.87 to 3.24 Å. Ag3 has 4 Te at 2.83 to 2.99 Å, 3 Ag (1 at 2.88, 1 at 2.94 and 1 at 3.04 Å) and 1 Sn at 3.07 Å. Ag4 has 3 Te (1 at 2.81, 1 at 2.85 and 1 at 2.93 Å), 5 Ag at 2.92 to 3.05 Å and 1 Sn at 3.25 Å. Ag5 has 5 Ag at 2.83 to 3.03 Å and 4 Te (3 at 2.84 to 2.95 and 1 at 3.47 Å). Ag6 has 4 Te (3 at 2.79 to 2.88 and 1 at 3.40 Å) and 4 Ag at 2.90 to 3.03 Å. Ag7 has 4 Te at 2.83 to 3.04 Å, 4 Ag at 2.87 to 3.05 Å and 1 Sn at 3.07 Å. Sn has 4 Te at 2.94 to 3.32 Å and 3 Ag (2 at 3.07 and 1 at 3.25 Å) [SnTe₄, with angles of 89 to 140°; 1 more Te at 3.76 Å]. Te1 has 8 Ag at 2.84 to 2.95 Å. Te2 and Te5 have 5 Ag at 2.79 to 2.99 Å and 1 Sn at 3.07 to 3.09 Å. Te3 has 7 Ag at 2.78 to 3.40 Å and 1 Sn at 3.32 Å. Te4 has 5 Ag (4 at 2.79 to 2.92 and 1 at 3.47 Å) and 1 Sn at 2.94 Å.", "The other values and the later notes are of the crystal, and not of that form.", "No moments survive from a start with parallel spins.", "The band gap is indirect, from a point near k = (0.25, 0.17, 0.38) to Γ. At their nearest, the two edges' k-points lie 0.29 Å⁻¹ apart. The least direct gap lies at Γ. Here k is in the reciprocal axes of the conventional cell."], "on_the_method": {"known_error": "On compounds with a large volume per atom in our tests, it missed measured formation enthalpies by 0.06 eV per atom and volumes by 1.7% on average. Its competing phases and elements may have used any of our builds. Put on one zero, their energies agreed within 0.13 meV per atom in nine of ten, but about one magnetic run in fifty ended in another state."}}, "run_times": {"relaxation_and_ground_state": ["The learned potential PET-MAD, first guess at the structure, which DFT may not use (25 atoms): 18 s on 4 vCPUs (AMD EPYC).", "r²SCAN+rVV10 single point, 8 runs (25 atoms): from 20 s (24 k-points) to 85 s (75 k-points) on 16 vCPUs (Intel Xeon), summing to 6.8 min.", "r²SCAN+rVV10 relaxation, 3 runs (25 atoms): from 22 s (18 k-points, 6 steps) to 2.0 min (32 k-points, 11 steps) on 16 vCPUs (Intel Xeon), summing to 3.1 min.", "r²SCAN+rVV10 single point with band energies, 2 runs (25 atoms, 48 k-points): 49 s (bands at 37 k-points) and 2.0 min (bands at 129 k-points) on 16 vCPUs (Intel Xeon).", "r²SCAN+rVV10+SOC single point with band energies (25 atoms, 24 k-points, bands at 14 k-points): 85 s on 16 vCPUs (Intel Xeon).", "Together these used 3.8 vCPU-hours."]}}